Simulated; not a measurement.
{"formula": "Ag8In", "space_group": "I4/mmm", "property": "surface energy and work function", "of": {"face": "(1 1 0)", "terminations": ["Ag2In, with 3 Ag at 2.09 Å beneath it as cut", "3 Ag, with 3 Ag at 2.04 Å beneath it as cut"]}, "method": {"name": "r²SCAN on a slab", "program": "dft", "known_error": "In our r²SCAN tests, work functions were 0.2 eV too low on average and up to 0.7 (37 faces of 16 crystals), and five elements' mean surface energies within 21% of measurement; compounds' are untested."}, "notes": ["The surface stress is rough: in our test on one face of a metal, it went from 0.8 to 1.9 N/m with the mesh and the thickness.", "The cut breaks 31.2 Ag–Ag (2.92 to 2.97 Å) and 15.6 Ag–In (2.94 to 2.95 Å) bonds per nm², for the two new faces together.", "The slab's two sides differ, so its energy and stress are their means, and any pair of numbers is in the order of the terminations.", "The slab is bare and stoichiometric. A learned potential (PET-OMat) chose its cut and starting positions, from which r²SCAN relaxed it, with its middle held. A reconstruction may have been missed, and no other thickness was tried."], "values": {"mean_surface_energy_J_per_m2": 0.92, "work_function_eV": [4.2, 4.11], "mean_tensile_surface_stress_averaged_over_directions_N_per_m": 1.2, "outer_atoms_move_out_from_slab_middle_A": [{"Ag": -0.09, "In": 0.09}, {"Ag": -0.06}]}, "structure": {"cell": {"a": 8.807, "c": 4.121}, "sites": [["Ag", "8h", 0.3313, 0.3313, 0], ["Ag", "8i", 0.3354, 0, 0], ["In", "2a", 0, 0, 0]], "relaxed_in": "r²SCAN", "starting_structure": "a calculated one from the Alexandria database", "slab": {"atoms": 27, "thickness_A": 18.7, "surface_cell": {"a": 4.12, "b": 6.56, "gamma": 71.7}}}, "ground_state": {"method": "r²SCAN", "program": "dft", "energy_above_hull_meV_per_atom": 8, "magnetic_order": "none"}, "run_times": {"this_property": ["The learned potential PET-OMat, first guess at the structure, which DFT may not use (9 atoms): 10 s on 4 vCPUs (AMD EPYC).", "The learned potential PET-OMat, screening and relaxations of candidate slabs, 3 runs (at most 112 atoms): from 49 s (1 face) to 3.4 min (12 faces) on 16 vCPUs (AMD EPYC), summing to 5.5 min.", "r²SCAN relaxation in a fixed cell, 4 runs (cell with vacuum): from 3.8 min (45 atoms, 25 k-points, 3 steps) to 9.6 min (54 atoms, 25 k-points, 3 steps) on 16 vCPUs, summing to 28 min.", "r²SCAN single point, 8 runs: from 28 s (9 atoms, 1,372 k-points) to 6.4 min (54 atoms, 49 k-points, cell with vacuum) on 16 vCPUs, summing to 21 min.", "Together these used 14 vCPU-hours.", "These runs were for 4 cuts of its faces together."]}}